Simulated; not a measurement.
{"formula": "TeO2", "space_group": "Pmc2_1", "property": "dielectric response", "method": {"name": "r²SCAN perturbation theory for the field, and r²SCAN+rVV10 finite displacements for the vibrations, at 0 K", "program": "dft", "known_error": "In our tests against measurements, in r²SCAN, electronic permittivities of main-group and closed-shell compounds were typically 4% too high (65 crystals)."}, "notes": ["The indices and the reflectance, at normal incidence, hold well below the gap and above the vibrations, and the polarisability is by Clausius and Mossotti's relation. A single permittivity is a mean over directions, and the single index and the reflectance follow from the mean electronic permittivity. The principal indices are listed lowest first, and the birefringence is their spread.", "Tensors have x along a and y in the plane of a and b, and a Born tensor is that of the atom at its site's listed position, with a row for each direction of the field. An element's sites are numbered in the structure's order.", "The listed frequencies are harmonic, at Γ and transverse, with each degenerate set given once, and a negative one is imaginary. Stability away from Γ wasn't calculated.", "The values leave out spin–orbit coupling.", "The remaining notes are on the crystal's structure and ground state.", "The gap in r²SCAN+rVV10 is typically 20 to 30% too narrow, by our tests."], "values": {"static_permittivity": null, "electronic_permittivity": 4.78, "ionic_permittivity": null, "refractive_index": 2.19, "principal_refractive_indices": [2.086, 2.168, 2.303], "birefringence": 0.218, "reflectance_below_the_gap": 0.139, "electronic_polarisability_Å3_per_formula_unit": 6.01, "static_permittivity_tensor": null, "electronic_permittivity_tensor": [[5.31, 0, 0], [0, 4.7, 0], [0, 0, 4.35]], "born_charges_e": [{"site": "Te1", "mean": 4.5, "tensor": [[4.89, 0, 0], [0, 3.89, 0.16], [0, 1.66, 4.72]]}, {"site": "Te2", "mean": 4.38, "tensor": [[4.92, 0, 0], [0, 5.06, -0.5], [0, -0.04, 3.16]]}, {"site": "O1", "mean": -2.38, "tensor": [[-2.02, 0, 0], [0, -1.18, -0.38], [0, 0.38, -3.93]]}, {"site": "O2", "mean": -2.31, "tensor": [[-2.04, 0, 0], [0, -3.84, 0.7], [0, 0, -1.04]]}, {"site": "O3", "mean": -2.1, "tensor": [[-2.88, -1.23, 0.81], [-0.88, -1.96, 0.27], [0.5, 0.42, -1.46]]}], "infrared_active_frequencies_cm-1": [39, 105, 121, 123, 148, 171, 172, 188, 211, 224, 233, 254, 258, 313, 315, 333, 508, 523, 544, 608, 650, 671, 690, 759, 774, 790], "permittivity_that_each_adds": null, "other_optical_frequencies_cm-1": [-45, 139, 163, 199, 272, 501, 606], "highest_polar_longitudinal_frequency_cm-1": 794}, "measured": ["Measured on TeO2 (alpha, tetragonal paratellurite, P41212): electronic permittivity 5.38 (single crystal, along c, 300 K, FT-IR reflectance).", "Measured on TeO2 (P43212): highest zone-centre phonon 786 cm⁻¹ (single crystal, 85 K, Raman scattering).", "Measured on TeO2 (P41212): highest zone-centre phonon 786 cm⁻¹ (at 85 K, by Raman scattering, on a single crystal).", "Measured on TeO2 (alpha-TeO2 tetragonal, P41212): highest zone-centre phonon 784 cm⁻¹ (single crystal, polarized Raman).", "Measured on TeO2 (P41212): refractive index 2.27 (at 633 nm).", "Measured on TeO2 (P41212): refractive index 2.26 (at 633 nm).", "Measured on TeO2 (P41212): refractive index 2.325 (mean index).", "Measured on TeO2 (tellurite, Pbca): size of the birefringence 0.35 (single crystal, at 671 nm)."], "structure": {"cell": {"a": 5.342, "b": 4.349, "c": 7.773}, "sites": [["Te", "2a", 0, 0.1172, 0], ["Te", "2b", 0.5, 0.2818, 0.3622], ["O", "2a", 0, 0.2174, 0.2323], ["O", "2b", 0.5, 0.3068, 0.921], ["O", "4c", 0.2494, 0.2017, 0.5375]], "relaxed_in": "r²SCAN+rVV10", "starting_structure": "a calculated one from the Alexandria database"}, "ground_state": {"method": "r²SCAN+rVV10", "program": "dft", "energy_above_hull_meV_per_atom": 41, "magnetic_order": "none"}, "notes_on_the_results": {"notes": ["The static permittivity is too unsure to count as a result. A vibration at Γ is imaginary, at 45i cm⁻¹, so in r²SCAN+rVV10 the crystal would distort, unless zero-point motion or heat holds it. The ions' response holds only at a minimum. Moving the atoms along the vibration at 45i cm⁻¹ would lower the space group to P2_1. As calculated, the static permittivity would be 21.3 along a, 9.42 along b and 12.5 along c, with a mean of 14.4.", "The lowest optical vibration's kinetic energy is 71% Te and 29% O, and the highest one's 93% O.", "By site, the lowest vibration's kinetic energy is 50% Te2, 21% Te1 and 13% O1.", "The remaining notes are on the crystal's structure and ground state.", "The crystal lies 41 meV per atom above another structure of this formula, a measured one (COD 1530871) in space group P4_32_12, whose strongest bonds, judged by their lengths, form a three-dimensional network."]}, "run_times": {"this_property": ["r²SCAN+rVV10 finite-difference Γ-point phonons with their ground state (12 atoms, 48 k-points): 53 s on 16 vCPUs (AMD EPYC).", "r²SCAN DFPT permittivity and Born charges with their ground state (12 atoms, 48 k-points, further k-points of its own for the field's response): 22 s on 16 vCPUs (AMD EPYC).", "Together these used 20 vCPU-minutes."]}}